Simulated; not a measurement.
{"formula": "MgZn2Al6", "space_group": "C2/m", "property": "plasma frequency and Fermi velocity", "method": {"name": "r²SCAN", "program": "The DFT code and BoltzTraP2 26.3.1", "known_error": "In our tests on 28 metals, its plasma frequencies missed the measured ones by 13% in the median and were mostly too high, most of all in the magnets Fe and FeSn, at 1.7 and 2.6 times the measured."}, "notes": ["BoltzTraP2 interpolated the bands from 10112 irreducible k-points. The sums over the Fermi surface are at 300 K, without spin–orbit coupling. The plasma frequency is Drude's, unscreened. All electrons are taken to have one mean free path λ, which isn't calculated. Correlations that make electrons heavier are left out."], "values": {"plasma_frequency_eV": 9.58, "rms_fermi_velocity_1e5_m_per_s": 12.4, "resistivity_times_mean_free_path_1e-16_ohm_m2": 7.06, "lowest_plasma_frequency_eV": 8.84, "highest_plasma_frequency_eV": 10.21, "resistivity_times_mean_free_path_along_best_axis_1e-16_ohm_m2": 6.25, "resistivity_times_mean_free_path_along_worst_axis_1e-16_ohm_m2": 8.17}, "structure": {"cell": {"a": 12.201, "b": 3.997, "c": 6.339, "beta": 108.76}, "sites": [["Mg", "2a", 0, 0, 0], ["Zn", "4i", 0.4453, 0, 0.6639], ["Al", "4i", 0.1102, 0, 0.6585], ["Al", "4i", 0.2251, 0, 0.3371], ["Al", "4i", 0.3293, 0, 0.9975]], "relaxed_in": "r²SCAN", "starting_structure": "a calculated one from the Alexandria database"}, "ground_state": {"method": "r²SCAN", "program": "dft", "energy_above_hull_meV_per_atom": 87, "magnetic_order": "none"}, "notes_on_the_results": {"notes": ["The plasma frequency is 10.21 eV along b, 9.65 at 25° from the normal to the ab plane and 8.84 at 2° from [10−1], with a root mean square of 9.58. On their own k-mesh, these sums have 0.37 states per eV and atom at the Fermi level.", "The resistivity times λ is 6.25 × 10⁻¹⁶ Ω m² along b, 7.03 at 21° from the normal to the ab plane and 8.17 at 2° from [10−1], with a harmonic mean of 7.06."]}, "run_times": {"this_property": ["r²SCAN single point with band energies, 17 runs (9 atoms, 360 k-points): from 6 s (bands at 320 k-points) to 20 s (bands at 1,444 k-points) on 16 vCPUs (AMD EPYC), summing to 3.6 min.", "BoltzTraP2, band interpolation and Boltzmann transport, 3 runs (9 atoms): from 17 s (7 bands, 153 irreducible k-points) to 26 s (8 bands, 1,171 irreducible k-points) on 4 vCPUs (AMD EPYC), summing to 63 s.", "BoltzTraP2, band interpolation and Boltzmann transport, 2 runs (9 atoms, 8 bands): 50 s (3,416 irreducible k-points) and 5.6 min (10,112 irreducible k-points) on 32 vCPUs (AMD EPYC).", "Together these used 4.5 vCPU-hours."]}}